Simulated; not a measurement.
{"formula": "Li4P2S6", "space_group": "P-3m1", "property": "band gap under pressure", "method": {"name": "r²SCAN, from cells of slightly less and more volume with the shape and atoms relaxed, at 0 K", "program": "dft", "known_error": "In our tests of r²SCAN on nine mostly stiff crystals without moments, the gap's dE/d ln V was on average 1.0 eV from the measured one and its dE/dP 7 meV per GPa, though a soft crystal's error per GPa can be many times that."}, "notes": ["The remaining notes are on the crystal's structure and ground state.", "The gap in r²SCAN is typically 20 to 30% too narrow, by our tests."], "caution": "Some of these results are doubtful; see the notes after them.", "values": {"gap_slope_with_pressure_meV_per_GPa": -5.9, "gap_slope_with_log_volume_eV": 0.21, "least_direct_gap_slope_with_log_volume_eV": -0.06, "hydrostatic_bulk_modulus_GPa": 36.6}, "structure": {"cell": {"a": 10.541, "c": 6.608}, "sites": [["Li", "6g", 0.3331, 0, 0], ["Li", "6h", 0.3335, 0, 0.5], ["P", "2c", 0, 0, 0.3302], ["P", "2d", "1/3", "2/3", 0.1654], ["P", "2d", "1/3", "2/3", 0.8239], ["S", "6i", 0.1082, 0.8918, 0.7412], ["S", "6i", 0.2253, 0.7747, 0.2392], ["S", "6i", 0.4416, 0.5584, 0.7534]], "relaxed_in": "r²SCAN", "starting_structure": "a calculated one from the Materials Cloud three-dimensional crystals database, as copied in the data set Massive Atomic Diversity"}, "ground_state": {"method": "r²SCAN", "program": "dft", "energy_above_hull_meV_per_atom": 0, "band_gap_eV": 3.06, "magnetic_order": "none"}, "notes_on_the_results": {"notes": ["With 2% less and more volume (steps of 0.02 in ln V), and the shape and atoms relaxed, the pressure changes by +0.77 and −0.69 GPa, which is a bulk modulus of 36.6 GPa. Each 1% of volume changes a by 0.25% and c by 0.49%.", "The r²SCAN gap changes by −5 meV when squeezed and by +4 meV when stretched, so dE/d ln V is 0.21 eV and dE/dP is −5.9 meV per GPa.", "The least direct gap changes by +1 meV when squeezed and by −2 meV when stretched, so its dE/d ln V is −0.06 eV and its dE/dP is 1.6 meV per GPa.", "A slope of under 1 eV in the volume is within the method's error, so even its sign is unsure.", "The remaining notes are on the crystal's structure and ground state.", "Learned potentials relaxed some other structures of this formula and put them higher, and DFT didn't calculate them, so one may still be lower."]}, "run_times": {"this_property": ["r²SCAN relaxation in a fixed cell, 5 runs (36 atoms, 72 k-points): from 15 s (1 step) to 31 s (6 steps) on 16 vCPUs (AMD EPYC), summing to 1.8 min.", "r²SCAN single point with band energies, 3 runs (36 atoms, 18 k-points, bands at 23 k-points): 12 to 14 s each on 16 vCPUs (AMD EPYC), summing to 38 s.", "Together these used 39 vCPU-minutes."]}}